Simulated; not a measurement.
{"formula": "HfZrCo", "space_group": "Fddd", "property": "magnetic ground state among collinear orders", "method": {"name": "r²SCAN", "program": "dft", "known_error": "On metals of V to Ni other than oxides and halides in our tests, it told rightly whether a magnet has a net moment or is an antiferromagnet in 82 of 96, made strong magnets' net moments 14% too large on average, and gave moments to 13 of 22 that have no magnetic order. Its competing phases and elements may have used any of our builds. Put on one zero, their energies agreed within 0.13 meV per atom in nine of ten, but about one magnetic run in fifty ended in another state."}, "notes": ["The moments are spins alone, and a site's is that within a sphere whose radius is about 0.4 of its atom's shortest bond.", "The values with spin–orbit coupling rest on a further run, with no atom moved and the spins started along c. All the others leave it out.", "r²SCAN puts the magnetic metals Cr, Fe and Co too low in energy beside many of their compounds, so one that has been made can seem unstable, most of all where that element is among its competing phases.", "Plain r²SCAN's moments in the antiferromagnetic metals that we tested were about right where the measured ones are large, but 1 to 2 μB too high where those are about 2 μB or less. Plain r²SCAN also gives moments, small or large, to many metals that have no magnetic order."], "caution": "Some of these results are doubtful; see the notes after them.", "values": {"magnetic_order": "antiferromagnetic", "kind_of_order_is_decided_in_this_method": true, "net_moment_μB_per_formula_unit": 0.0, "site_moments_μB": {"Co": [0.69, -0.69]}, "with_spin_orbit": {"sizes_of_spin_moments_μB": {"Co": 0.67}}, "without_it_on_the_same_k_points": {"sizes_of_spin_moments_μB": {"Co": 0.69}}, "list_of_orders": [{"order": "the ground state's order (spins opposed in all of the Co–Co pairs at 2.69 Å, none at 4.45 Å and none at 5.14 Å)", "energy_meV_per_magnetic_atom": -8.9}, {"order": "parallel spins (0.3 μB on Co)", "energy_meV_per_magnetic_atom": 0}, {"order": "spins opposed in half of the Co–Co pairs at 2.69 Å, none at 4.45 Å and none at 5.14 Å (0.4 μB on Co)", "energy_meV_per_magnetic_atom": 0.3}, {"order": "spins opposed in half of the Co–Co pairs at 2.69 Å, none at 4.45 Å and all at 5.14 Å (0.4 μB on Co)", "energy_meV_per_magnetic_atom": 1.3}]}, "structure": {"origin_choice": 2, "cell": {"a": 5.166, "b": 9.495, "c": 17.731}, "sites": [["Hf", "16g", 0.125, 0.125, 0.0385], ["Zr", "16f", 0.125, 0.4634, 0.125], ["Co", "16g", 0.125, 0.125, 0.5006]], "relaxed_in": "r²SCAN", "starting_structure": "a calculated one from the Alexandria database"}, "ground_state": {"method": "r²SCAN", "program": "dft", "energy_above_hull_meV_per_atom": 112}, "notes_on_the_results": {"notes": ["By their coarse meshes of k-points, the list's energies can be several meV off.", "Another structure of this formula, one from OQMD in space group Fmmm, lies 17 meV per atom below the crystal.", "Spins are opposed in all of the Co–Co pairs at 2.70 Å. The spins form alternating (010) layers, 2.4 Å apart.", "This is the lowest state found from 11 collinear starts. The list's distances and energies, per Co, are from rougher runs with fewer k-points, on the structure relaxed from parallel spins. With the two compared states relaxed and with the full k-points, this state lies 11.2 meV per Co below parallel spins. The list leaves out further states, from +1.4 up."]}}